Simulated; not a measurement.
{"formula": "FeC2O4·2H2O", "space_group": "C2/c", "property": "magnetic ordering temperature, exchange couplings and magnons", "method": {"name": "r²SCAN+U+rVV10 (U = 2.5 eV on Fe) fit to collinear orders' energies, with a classical Monte Carlo", "program": "The DFT code and UppASD 6.0.2", "known_error": "On oxides and fluorides with a U it was mostly too low, and came within a quarter of the measured ordering temperature for 7 of 9 in our first test but only 1 of 11 in a second, where it gave 0.1 to 2 times the measured one, and it was far too high for a ferromagnetic iodide."}, "notes": ["These values belong to the calculated collinear order, which may well not be the real one, and another order would have others.", "The couplings are from the energies of collinear orders, with the relaxed crystal held. 16 runs were made, in cells of up to 52 atoms. The k-meshes have 20 to 48 points.", "The model leaves out anisotropy, which can hold a collinear order against a small gain.", "The Curie–Weiss temperature is much rougher than an ordering temperature, and can have the wrong sign where couplings compete.", "A coupling's neighbours are the number of such pairs that an atom of its first site has, on average.", "With the same couplings, quantum spins S would have mean-field and Curie–Weiss temperatures (S + 1)/S times as large as these classical ones.", "With a U the couplings and magnons may still be too strong. Classical spins order too low, which can hide that in the temperature.", "The remaining notes are on the crystal's structure and ground state.", "In our tests on oxides, the gap in r²SCAN with a U missed measured ones by 0.5 eV on average, and was about as often too wide as too narrow.", "r²SCAN+U+rVV10 can choose the wrong magnetic order, or give one to a crystal that really has none."], "caution": "Some of these results are doubtful; see the notes after them.", "values": {"neel_temperature_K": null, "mean_field_temperature_K": 15, "curie_weiss_temperature_K": -15, "model_keeps_the_order": false, "magnon_bandwidth_meV": null, "mean_spins_with_what_they_induce_μB": {"Fe": 4.0}, "chief_couplings": [{"pair": "Fe–Fe", "distance_Å": 4.69, "neighbours": 2, "spins": "half opposed", "J_meV": -0.01}, {"pair": "Fe–Fe", "distance_Å": 5.26, "neighbours": 2, "spins": "opposed", "J_meV": -0.03}, {"pair": "Fe–Fe", "distance_Å": 5.58, "neighbours": 2, "spins": "opposed", "J_meV": -1.92}, {"pair": "Fe–Fe", "distance_Å": 5.93, "neighbours": 2, "spins": "parallel", "J_meV": 0.0}, {"pair": "Fe–Fe", "distance_Å": 6.2, "neighbours": 4, "spins": "half opposed", "J_meV": -0.02}, {"pair": "Fe–Fe", "distance_Å": 6.76, "neighbours": 2, "spins": "half opposed", "J_meV": 0.01}]}, "structure": {"cell": {"a": 11.07, "b": 5.585, "c": 9.292, "beta": 124.43}, "sites": [["Fe", "4e", 0, 0.0603, 0.25], ["H", "8f", 0.1696, 0.157, 0.1433], ["H", "8f", 0.2287, 0.3835, 0.6499], ["C", "8f", 0.0517, 0.4384, 0.8512], ["O", "8f", 0.0891, 0.3617, 0.4262], ["O", "8f", 0.0901, 0.2381, 0.9247], ["O", "8f", 0.1844, 0.0583, 0.2395]], "relaxed_in": "r²SCAN+U+rVV10 (U = 2.5 eV on Fe)", "starting_structure": "a measured one from the Crystallography Open Database"}, "ground_state": {"method": "r²SCAN+U+rVV10", "program": "dft", "energy_above_hull_meV_per_atom": 40, "magnetic_order": "antiferromagnetic"}, "notes_on_the_results": {"notes": ["They are fitted to E = −Σ J e·e over pairs of unit vectors, so a positive J favours parallel spins. There are 7 couplings, out to 8.2 Å, which take in those of longer bonds. Of the couplings, 1 is too small to tell from none, and taken as none. The fit has no separate term for one bond within that reach. The fit misses the energies by 0.00 meV per spin, where those energies span 3.9 meV per spin.", "All of one atom's couplings add up to: Fe +3.90 meV. In such a sum each counts as positive where it favours this order. In the model, parallel spins lie 3.9 meV per spin above this order, with the structure held.", "Cooled in UppASD, the model ends in a spiral or canted state, 0.01 meV per spin below this order. That gain is 0.3% of the cooled state's energy. In that state the Fe–Fe pairs at 6.20 Å that are opposed in this order have a mean cosine of 0.00, and the Fe–Fe pairs at 6.20 Å that are parallel in this order have a mean cosine of 0.00.", "In a classical Monte Carlo (UppASD) the cooled state orders at 2.4 K, against 15 K in mean field. Since that state isn't the collinear order that was calculated, only the mean-field figure, which is nearly the same for both, is given as a value. Its couplings of over a twentieth of the strongest join the spins only into chains. The Monte Carlo's figure then rests on what little holds the order together, and on the shape of the sample that was simulated, so it isn't given as a value. Whether and where the real crystal orders would also depend on quantum fluctuations and on the anisotropy, which is left out.", "The remaining notes are on the crystal's structure and ground state.", "Its volume ends 9% smaller and its cell's a ends 8% shorter than in the measured structure from which it began. The calculation leaves out thermal and zero-point expansion."]}, "run_times": {"this_property": ["r²SCAN+U+rVV10 single point, 16 runs (spin-polarised): from 9 s (26 atoms, 48 k-points) to 27 s (52 atoms, 24 k-points) on 16 vCPUs (AMD EPYC), summing to 4.4 min.", "UppASD, classical Heisenberg Monte Carlo temperature scan with the model's ground state (4 spins and 28 couplings per cell, supercells of some thousands of spins): 13 s on 16 vCPUs (Intel Xeon).", "Together these used 73 vCPU-minutes."]}}